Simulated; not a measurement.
{"formula": "ZnSnO3", "space_group": "R-3", "property": "point defect", "of": {"defect": "O vacancy"}, "method": {"name": "r²SCAN supercell at one k-point, searched from several starting structures in PBEsol, corrected for its size, and set against HSE06's band edges", "program": "VASP 6.6.1, with our DFT code for the band edges and the permittivity, and pydefect 0.10.1 for the correction", "known_error": "Seven anion vacancies' levels were 0.6 eV from measured ones on average; formation energies were 0.5 eV off for Schottky and Frenkel pairs, nearly all in halides, and a like calculation of neutral oxygen vacancies was 0.8 eV off."}, "notes": ["Charges from +2 to 0 were calculated, in a supercell of 80 atoms whose images lie 10.6 Å apart. There, at one mean-value k-point, away from Γ, VASP relaxed six defect structures with PBEsol, and then, with r²SCAN, the best at each charge that the defect held. A relaxation stops, often at its first step in the second functional, once it is predicted to gain under 4 meV more in the first or 8 meV in the second, and that gain is counted. One that runs out of steps may have up to 50 meV left. The size correction (after Kumagai and Oba) uses a static permittivity of 11.8 to 17.7 by axis.", "The remaining notes are on the crystal's structure and ground state.", "A real form can lie above another if it is made at high pressure or temperature. DFT can also misrank two forms, as r²SCAN puts rutile above anatase, and hcp Co above bcc.", "The gap of an oxide of Zn, Cd, In or tetravalent Sn in r²SCAN is often half the real one."], "caution": "Some of these results are doubtful; see the notes after them.", "values": {"host_band_gap_eV": 3.35, "stable_charges": [2, 1, 0], "further_charges_may_be_stable": true, "transition_levels": [{"charges": "+2/+1", "above_valence_band_eV": 2.51, "below_conduction_band_eV": 0.85}, {"charges": "+1/0", "above_valence_band_eV": 2.54, "below_conduction_band_eV": 0.81}], "formation_energy_with_fermi_level_at_valence_band_top_eV": {"+2": -3.68, "+1": -1.18, "0": 1.37}, "formation_energy_with_fermi_level_in_mid_gap_eV": -0.33, "growth_for_these_energies": {"favours_the_defect": "most", "chemical_potentials_from_elements_at_0_K_eV": {"O": -2.8}, "in_equilibrium_with": ["the phases into which the crystal would decompose, in its place", "elemental Sn", "solid SnO₂ from the Materials Project"]}, "opposite_growth": {"chemical_potentials_from_elements_at_0_K_eV": {"O": -1.1}, "in_equilibrium_with": ["the phases into which the crystal would decompose, in its place", "O₂ gas at 1000 K and 1 bar"], "adds_to_formation_energy_eV": 1.7}, "unpaired_electrons": {"+2": 0, "+1": 1, "0": 0}, "capture_of_a_carrier": {"charge_before": 1, "captures": "hole", "zero_phonon_line_eV": 2.51, "relaxation_energy_eV": 1.16, "mean_phonon_energy_meV": 39, "huang_rhys_factor": 29.6, "classical_barrier_to_nonradiative_capture_eV": 0.39, "emission_peak_if_radiative_eV": 1.35, "emission_width_at_300_K_eV": 0.63}}, "structure": {"cell": {"a": 5.3, "c": 14.058}, "sites": [["Zn", "6c", 0, 0, 0.1351], ["Sn", "6c", 0, 0, 0.3503], ["O", "18f", 0.0074, 0.3061, 0.2519]], "relaxed_in": "r²SCAN", "starting_structure": "a calculated one from the Materials Project"}, "ground_state": {"method": "r²SCAN", "program": "our DFT code", "energy_above_hull_meV_per_atom": 55, "magnetic_order": "none"}, "notes_on_the_results": {"notes": ["Aligned by the mean electrostatic potential, HSE06's valence-band top lies 0.91 eV below r²SCAN's, and its conduction-band bottom 0.24 eV above r²SCAN's, whose gap is 2.21 eV with the supercell's settings. These values leave out spin–orbit coupling, which hardly changes the ground state's gap. Unless it is said below, a deep level stays put while those edges move, so its depth changes by that edge's shift.", "At a charge of +2, its 2 nearest Zn (at first 2.03 to 2.29 Å away) move by 0.1 to 0.3 Å outwards, and its 2 nearest Sn (at first 2.04 to 2.12 Å away) move about 0.25 Å outwards. At a charge of +1, with one unpaired electron and 44% of the atoms' spin on one Sn and one O, its 2 nearest Zn (at first 2.03 to 2.29 Å away) move about 0.2 Å outwards, and its 2 nearest Sn (at first 2.04 to 2.12 Å away) move about 0.05 Å outwards. At a charge of 0, its 2 nearest Zn (at first 2.03 to 2.29 Å away) move about 0.15 Å outwards, and its 2 nearest Sn (at first 2.04 to 2.12 Å away) move by up to 0.3 Å inwards.", "These energies put the crystal 55 meV per atom above its competing phases of other formulas, so it is taken as level with them, which narrows the chemical potentials' range or fixes them.", "At a charge of +1 the defect can capture a hole from the valence-band top, which frees 2.51 eV. The atoms then move, by 4.6 amu^½ Å in mass-weighted distance, and give 1.16 eV to phonons, so the emission peaks at 1.35 eV. Of that relaxation, 0.31 eV is the correction for the cell's size, mostly for the ions' polarisation beyond it. The motion and its forces are only those within the cell. By the forces that set off that motion, the phonons' mean energy is 39 meV, and so the Huang–Rhys factor is 30. That makes the band 0.50 eV wide at half its height in the cold, and 0.63 eV at 300 K. The two states' parabolas cross 0.39 eV up, which is the classical barrier to capture without light. Any error in HSE06's gap passes into these energies. Stiff modes rule the phonons' mean energy, so the Huang–Rhys factor is a lower bound. The hole is taken from its band's edge, though by this method it first traps itself in this crystal, by 0.32 eV, which would lower the zero-phonon line by as much. In our tests in GaN, this method's emission peaks were 0.15 to 0.9 eV too low.", "No run was made at a negative charge, since the search stops where PBEsol shows no level of the defect's own for more electrons, so such a state isn't ruled out.", "O₂ is taken as no richer than at 1000 K and 1 bar, and all else is at 0 K. With the Fermi level less than 1.84 eV above the valence-band top its energy is below zero, so it would form until it had pushed the Fermi level back. No growth is in equilibrium with so unstable a crystal. Its own atoms' chemical potentials are on average 0.06 eV higher than those that are used, and one element's may be many times that, which would shift the formation energies, but not the levels.", "The charge +1 is stable by only 0.02 eV, which is within this method's error, so it may not be stable at all. HSE06 often makes so wide a gap too narrow, by a few tenths of an eV or, in the widest, by over 2 eV, so levels may lie further from one edge or both than is given, and one just inside the true gap may be missed. The edges' error also passes into the formation energies of charged states, and of those with a shallow or localised carrier.", "The remaining notes are on the crystal's structure and ground state.", "Another structure of this formula, one from the Materials Project in space group R3c, lies 23 meV per atom below the crystal."]}, "run_times": {"this_property": ["Our DFT code, r²SCAN single point (10 atoms, 98 k-points): 5 s on 4 vCPUs (AMD EPYC).", "Our DFT code, HSE06 single point with band energies (10 atoms, 98 k-points, bands at 1 k-point): 27 s on 16 vCPUs (AMD EPYC).", "Our DFT code, r²SCAN single point with band energies (10 atoms, 196 k-points, bands at 4 k-points): 8 s on 4 vCPUs (AMD EPYC).", "Our DFT code, r²SCAN DFPT Γ-point phonons, permittivity and Born charges with their ground state (10 atoms, 5×5×5 k-mesh, further k-points of its own for the field's response): 19 s on 16 vCPUs (AMD EPYC).", "pydefect, finite-size charge corrections, 8 runs: 2 to 3 s each on 4 vCPUs, summing to 19 s.", "Its runs, timed or not, include those on the perfect crystal, and any on an element, but not those behind its hull of competing phases."]}}